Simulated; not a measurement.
{"formula": "Ba11Bi9O30", "space_group": "P-1", "property": "electric field gradients and quadrupole couplings", "method": {"name": "r²SCAN", "program": "dft", "known_error": "In our tests on 74 crystals, 83 quadrupole couplings of various elements lay typically 10% from the measured ones, and within 25% four times in five, though small ones can be far off."}, "notes": ["The gradients are for atoms at rest. Vzz is the tensor's principal value of largest size. A coupling is the size of eQVzz/h, for the isotope's tabulated quadrupole moment Q (Stone, IAEA, INDC(NDS)-0833, 2021, and for Bi arXiv:2503.19488). A site's number counts its element's sites in the structure's order. The gradients are calculated with harder PAW data than usual, which can change the gradients at elements other than Bi by about a tenth.", "Spin–orbit coupling is left out, which can move the gradients at and beside Bi. In our tests it moved some heavy elements' by next to nothing, and Bi's in Bi₂Se₃ by over half."], "caution": "Some of these results are doubtful; see the notes after them.", "values": {"sites": {"Ba1": {"Vzz_1e21_V_per_m2": -7.62, "asymmetry": 0.93, "isotope": "137Ba", "quadrupole_coupling_size_MHz": 43.5, "highest_NQR_line_MHz": 24.7}, "Ba2": {"Vzz_1e21_V_per_m2": -8.3, "asymmetry": 0.51, "isotope": "137Ba", "quadrupole_coupling_size_MHz": 47.4, "highest_NQR_line_MHz": 24.7}, "Ba3": {"Vzz_1e21_V_per_m2": -6.09, "asymmetry": 0.76, "isotope": "137Ba", "quadrupole_coupling_size_MHz": 34.7, "highest_NQR_line_MHz": 19.0}, "Ba4": {"Vzz_1e21_V_per_m2": -7.83, "asymmetry": 0.62, "isotope": "137Ba", "quadrupole_coupling_size_MHz": 44.7, "highest_NQR_line_MHz": 23.7}, "Ba5": {"Vzz_1e21_V_per_m2": 8.25, "asymmetry": 0.18, "isotope": "137Ba", "quadrupole_coupling_size_MHz": 47.1, "highest_NQR_line_MHz": 23.7}, "Ba6": {"Vzz_1e21_V_per_m2": -6.16, "asymmetry": 0.46, "isotope": "137Ba", "quadrupole_coupling_size_MHz": 35.2, "highest_NQR_line_MHz": 18.2}, "Bi1": {"Vzz_1e21_V_per_m2": -38.7, "asymmetry": 0.08, "Vzz_axis": "towards a neighbouring O", "isotope": "209Bi", "quadrupole_coupling_size_MHz": 395, "highest_NQR_line_MHz": 65.7}, "Bi2": {"Vzz_1e21_V_per_m2": -19.0, "asymmetry": 0.08, "Vzz_axis": "towards a neighbouring O", "isotope": "209Bi", "quadrupole_coupling_size_MHz": 194, "highest_NQR_line_MHz": 32.3}, "Bi3": {"Vzz_1e21_V_per_m2": -1.63, "asymmetry": 0.77, "Vzz_axis": "at 50° to its shortest bond (to O)", "isotope": "209Bi", "quadrupole_coupling_size_MHz": 16.7, "highest_NQR_line_MHz": 2.64}, "Bi4": {"Vzz_1e21_V_per_m2": -18.3, "asymmetry": 0.15, "Vzz_axis": "towards a neighbouring O", "isotope": "209Bi", "quadrupole_coupling_size_MHz": 187, "highest_NQR_line_MHz": 31.1}, "Bi5": {"Vzz_1e21_V_per_m2": -1.0, "asymmetry": 0.62, "Vzz_axis": "at 30° to its shortest bond (to O)", "isotope": "209Bi", "quadrupole_coupling_size_MHz": 10.3, "highest_NQR_line_MHz": 1.65}, "O1": {"Vzz_1e21_V_per_m2": 10.2, "asymmetry": 0.2, "isotope": "17O", "quadrupole_coupling_size_MHz": 6.29, "highest_NQR_line_MHz": 1.87}, "O2": {"Vzz_1e21_V_per_m2": 11.5, "asymmetry": 0.04, "isotope": "17O", "quadrupole_coupling_size_MHz": 7.09, "highest_NQR_line_MHz": 2.13}, "O3": {"Vzz_1e21_V_per_m2": 11.9, "asymmetry": 0.02, "isotope": "17O", "quadrupole_coupling_size_MHz": 7.38, "highest_NQR_line_MHz": 2.21}, "O4": {"Vzz_1e21_V_per_m2": 11.3, "asymmetry": 0.02, "isotope": "17O", "quadrupole_coupling_size_MHz": 6.97, "highest_NQR_line_MHz": 2.09}, "O5": {"Vzz_1e21_V_per_m2": 12.3, "asymmetry": 0.03, "isotope": "17O", "quadrupole_coupling_size_MHz": 7.64, "highest_NQR_line_MHz": 2.29}, "O6": {"Vzz_1e21_V_per_m2": 11.2, "asymmetry": 0.03, "isotope": "17O", "quadrupole_coupling_size_MHz": 6.95, "highest_NQR_line_MHz": 2.08}, "O7": {"Vzz_1e21_V_per_m2": 11.9, "asymmetry": 0.04, "isotope": "17O", "quadrupole_coupling_size_MHz": 7.35, "highest_NQR_line_MHz": 2.2}, "O8": {"Vzz_1e21_V_per_m2": 9.45, "asymmetry": 0.1, "isotope": "17O", "quadrupole_coupling_size_MHz": 5.85, "highest_NQR_line_MHz": 1.75}, "O9": {"Vzz_1e21_V_per_m2": 10.9, "asymmetry": 0.1, "isotope": "17O", "quadrupole_coupling_size_MHz": 6.76, "highest_NQR_line_MHz": 2.02}, "O10": {"Vzz_1e21_V_per_m2": 11.6, "asymmetry": 0.0, "isotope": "17O", "quadrupole_coupling_size_MHz": 7.19, "highest_NQR_line_MHz": 2.16}, "O11": {"Vzz_1e21_V_per_m2": 10.4, "asymmetry": 0.08, "isotope": "17O", "quadrupole_coupling_size_MHz": 6.46, "highest_NQR_line_MHz": 1.93}, "O12": {"Vzz_1e21_V_per_m2": 10.8, "asymmetry": 0.02, "isotope": "17O", "quadrupole_coupling_size_MHz": 6.67, "highest_NQR_line_MHz": 2.0}, "O13": {"Vzz_1e21_V_per_m2": 11.5, "asymmetry": 0.07, "isotope": "17O", "quadrupole_coupling_size_MHz": 7.13, "highest_NQR_line_MHz": 2.14}, "O14": {"Vzz_1e21_V_per_m2": 11.9, "asymmetry": 0.03, "isotope": "17O", "quadrupole_coupling_size_MHz": 7.36, "highest_NQR_line_MHz": 2.21}, "O15": {"Vzz_1e21_V_per_m2": 11.7, "asymmetry": 0.02, "isotope": "17O", "quadrupole_coupling_size_MHz": 7.25, "highest_NQR_line_MHz": 2.17}}}, "structure": {"cell": {"a": 8.767, "b": 10.662, "c": 10.698, "alpha": 80.28, "beta": 66.08, "gamma": 66.43}, "sites": [["Ba", "1a", 0, 0, 0], ["Ba", "2i", 0.0402, 0.3047, 0.1079], ["Ba", "2i", 0.1526, 0.895, 0.3015], ["Ba", "2i", 0.2482, 0.5022, 0.4999], ["Ba", "2i", 0.3609, 0.0935, 0.696], ["Ba", "2i", 0.4488, 0.6932, 0.9009], ["Bi", "1d", 0.5, 0, 0], ["Bi", "2i", 0.0977, 0.596, 0.2049], ["Bi", "2i", 0.1987, 0.2002, 0.4014], ["Bi", "2i", 0.306, 0.7947, 0.5955], ["Bi", "2i", 0.3945, 0.3969, 0.8017], ["O", "2i", 0.0084, 0.2048, 0.8502], ["O", "2i", 0.0294, 0.3439, 0.5855], ["O", "2i", 0.0677, 0.7779, 0.6014], ["O", "2i", 0.1344, 0.4387, 0.7788], ["O", "2i", 0.1998, 0.3871, 0.2657], ["O", "2i", 0.2301, 0.5288, 0.9953], ["O", "2i", 0.2105, 0.0054, 0.531], ["O", "2i", 0.1841, 0.8479, 0.7976], ["O", "2i", 0.2956, 0.9423, 0.0206], ["O", "2i", 0.3391, 0.6178, 0.1874], ["O", "2i", 0.3739, 0.2007, 0.9234], ["O", "2i", 0.3563, 0.0716, 0.2093], ["O", "2i", 0.3994, 0.5857, 0.6577], ["O", "2i", 0.4355, 0.7383, 0.3853], ["O", "2i", 0.4544, 0.183, 0.4203]], "relaxed_in": "r²SCAN", "starting_structure": "a calculated one from the Materials Project"}, "ground_state": {"method": "r²SCAN", "program": "dft", "energy_above_hull_meV_per_atom": 3, "magnetic_order": "none"}, "notes_on_the_results": {"notes": ["At Bi5, a coarser mesh of k-points changes the gradient by 7%.", "By Löwdin's projections, Bi1's p orbital along the axis of Vzz holds 0.57 electrons, and the two across it 0.57 each on average; Bi2's p orbital along the axis of Vzz holds 0.57 electrons, and the two across it 0.57 each on average; Bi4's p orbital along the axis of Vzz holds 0.57 electrons, and the two across it 0.57 each on average. These counts move charge from anions to cations, so they compare only between sites with like neighbours, and to about 0.03 electron. In our tests an imbalance of under 0.2 electron followed the gradient poorly.", "At Ba1, Ba2, Ba3, Ba4, Ba5, Ba6, O1, O2, O3, O4, O5, O6, O7, O8, O9, O10, O11, O12, O13, O14 and O15, a coarser mesh of k-points may change the gradient by up to a quarter, or by 0.04 × 10²¹ V/m² where it is small.", "Where the asymmetry is near 1, Vzz's sign and axis say little.", "The remaining notes are on the crystal's structure and ground state.", "The crystal's relaxation moved far from the starting structure.", "The ground state's Fermi level lies about 0.2 eV below a gap of about 0.7 eV, with 1 hole between them for every 50 atoms.", "By the formula's charges, its Bi has a partly filled s shell, so in the real crystal those ions may split into two valences and open a gap. In our tests BaBiO₃, SrBiO₃ and BiO₂ were metals with one Bi site, but had gaps in lower forms with two."]}, "run_times": {"this_property": ["r²SCAN single point with electric field gradients (50 atoms, 150 k-points, 800 eV cutoff): 3.5 min on 32 vCPUs (AMD EPYC).", "r²SCAN single point with electric field gradients (50 atoms, 80 k-points, 800 eV cutoff): 5.7 min on 16 vCPUs (AMD EPYC).", "r²SCAN single point (50 atoms, 144 k-points): 3.9 min on 16 vCPUs (AMD EPYC).", "Together these used 4.4 vCPU-hours."]}}